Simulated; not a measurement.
{"step": "H in the O vacancy → the vacancy + H on a nearby anion, in a cell of charge +1", "site": "a vacancy of O", "place": "2.3 Å into the ZnO from interface 1, ZnO(11-20) under amorphous Al₂O₃", "stack": "amorphous Al₂O₃ on ZnO(11-20)", "series": ["the reactions of one O vacancy (at O110, a vacancy of O) in a stack of amorphous Al₂O₃ on ZnO(11-20), by the reagent", "the step H in the O vacancy → the vacancy + H on a nearby anion, in a cell of charge +1, at the O vacancy of ZnO in a stack of amorphous Al₂O₃ on ZnO(11-20), by its depth at interface 1, ZnO(11-20) under amorphous Al₂O₃"], "model": "The clean cell has 253 atoms and is 11.2 × 10.4 Å in the plane. It repeats 13 Å of ZnO and 12 Å of amorphous Al₂O₃, with no vacuum. The periodic stack has 13 Å of ZnO(11-20), at its own lattice, and 12 Å of amorphous Al₂O₃, with two abrupt interfaces and no hydrogen. The glass was melted and quenched between the crystal's faces, with springs to keep the crystal whole, on the learned potential NEP89, and then annealed on the learned potential PET-MAD, while a restraint kept the layers from polarising along the normal. This one was chosen from 8 that r²SCAN relaxed, by their energies, gaps, built-in fields and odd coordinations. r²SCAN aged it by keeping whichever of 210 local disturbances lowered it without ordering the glass further, and relaxed its atoms and its period. One that lowered it by 0.3 eV, at rough settings, wasn't kept. It is one model of many possible local structures. The disorder of so small a cell leaves a built-in field of about 0.7 V/nm in the film, in HSE06, which shifts its levels with depth.", "method": "Plane-wave PAW DFT in our DFT code, with waves that fade out about a cutoff of 510 eV and end at 561, the one k-point (¼, ¼, ¼) and 0.01 eV of Gaussian smearing. A model of springs sketched routes for this step, with its possible partners and the sides from which they meet. A learned potential followed those, and proposed 4 routes. The meta-GGA r²SCAN took a single point at each one's top, and relaxed the ends of each, with all atoms free in a fixed lattice. It ran a climbing-image nudged elastic band of five inner images on 1 of them. That path dipped under an end, so it was run again from the dip. The screened hybrid HSE06 then relaxed that route's ends and band again. The values in the double range-separated hybrid HISS are single points on HSE06's structures. A charge's periodic images are removed by this study's own solution of Komsa and Pasquarello's model for layered dielectrics. A band edge is the bulk's in the same functional, lined up by the potential in its layer. Every functional's start, top and end were solved with a search for lower electronic states. This is one step at one site of one model, and another mechanism can be lower. The energies have no vibrations, tunnelling or temperature.", "known_errors": "Against 10 measured activation energies of H₂'s reaction with dangling bonds and of the H's loss, with zero-point terms, HSE06 was 0.35 eV off on average (16% of their size). That missed our marks, but beat predicting no change between like cases. The others' mean misses were: HISS 0.36 eV (17%), r²SCAN 0.39 eV (18%). At the Si and Ge of a channel, its barriers counted from H₂ in the gas were on average 0.33 eV too low (21%), and its energies to free an H atom 0.48 eV too high (18%). Some of the measured barriers count from H₂ dissolved in the oxide, which could move that first error by 0.1 eV (6%) either way. Those are all in Si, SiGe, SiC or SiO₂, and no other material's, passivant's or step's energy was checked. In 162 cases drawn at random, a wider search from another seed found a top over 0.1 eV lower in r²SCAN for 11, by up to 1.05 eV (65% of its barrier). In 124 cases, VASP's r²SCAN barrier on the same structures differed by 0.01 eV on average (0.9%).", "notes": ["In r²SCAN another route's end, with the products placed otherwise, lies 0.72 eV under this one's, so the barrier from there is that much higher.", "The two paths differ in whether Zn47–H254 changes, so some of the functionals' spread may come from that."], "conventions": "The reaction energy is the end's less the start's. Each is this route's own local minimum, with the reactants or the products side by side, and their lowest form can lie well under it. Atoms keep their numbers in the clean stack, but for added ones and the site's own H, which follow those, and z runs across the layers. Each near atom is given in one periodic image, so a bond may cross the cell's edge. An IAO charge is an atom's charge in our DFT code's intrinsic atomic orbitals. This thin cell's gap is wider than the bulk's, so it can hold a carrier on atoms that it would leave in a thick layer.", "bonds_in_HSE06": {"broken": ["Zn52–O203", "Zn52–H254", "Zn53–H254"], "formed": ["Zn47–Zn52", "Zn52–Zn53", "O194–H254"]}, "barrier_eV": {"HSE06": 1.6, "HISS": 1.83, "r²SCAN": 1.51}, "reverse_barrier_eV": {"HSE06": 0.5, "HISS": 0.56, "r²SCAN": 0.4}, "reaction_energy_eV": {"HSE06": 1.1, "HISS": 1.27, "r²SCAN": 1.1}, "agreement_of_the_functionals": {"spread_of_the_barrier": "0.32 eV, or 20% of HSE06's barrier", "all_give_the_reaction_energy_one_sign": true}, "paths": {"HSE06": {"distance_along_it_angstrom": [0.0, 0.5, 0.96, 1.42, 1.94, 2.39, 2.82], "uncorrected_energy_eV": [0.0, 0.09, 0.34, 0.85, 1.6, 1.16, 1.09], "lengths_angstrom": {"Zn47–Zn52": [3.23, 3.46, 3.52, 3.41, 3.26, 3.05, 2.78], "Zn52–Zn53": [3.12, 3.04, 3.01, 2.85, 2.71, 2.63, 2.6], "Zn52–O203": [2.06, 2.08, 2.09, 2.14, 2.25, 2.4, 2.69], "Zn52–H254": [1.88, 1.76, 1.71, 1.71, 1.92, 2.22, 2.34], "Zn53–H254": [1.83, 1.72, 1.68, 1.69, 1.92, 2.21, 2.33], "Zn61–H254": [2.88, 2.67, 2.5, 2.41, 2.28, 2.29, 2.32], "O194–H254": [3.01, 2.74, 2.37, 1.95, 1.34, 1.0, 0.98]}}, "r²SCAN": {"distance_along_it_angstrom": [0.0, 0.46, 0.94, 1.44, 1.98, 2.45, 2.85], "uncorrected_energy_eV": [0.0, 0.07, 0.29, 0.81, 1.51, 1.15, 1.1], "lengths_angstrom": {"Zn47–Zn52": [3.18, 3.42, 3.48, 3.35, 3.2, 2.94, 2.71], "Zn47–H254": [1.94, 2.46, 2.95, 3.33, 3.66, 3.82, 3.69], "Zn52–Zn53": [3.09, 3.02, 2.99, 2.8, 2.65, 2.57, 2.56], "Zn52–O203": [2.06, 2.08, 2.09, 2.15, 2.26, 2.44, 2.71], "Zn52–H254": [1.85, 1.75, 1.69, 1.69, 1.91, 2.21, 2.31], "Zn53–H254": [1.81, 1.71, 1.66, 1.67, 1.89, 2.19, 2.3], "Zn61–H254": [2.88, 2.7, 2.51, 2.4, 2.29, 2.3, 2.32], "O194–H254": [3.01, 2.79, 2.41, 1.96, 1.34, 1.01, 0.99]}}}, "hydrogen's_vibrations_in_r²SCAN": {"moving_atoms_with_all_others_held": ["H254"], "harmonic_modes_per_cm": {"start": [725, 901, 1076], "top": ["1148i", 1024, 1113], "end": [885, 994, 3048]}, "zero_point_energy_to_add_eV": {"barrier": {"H": -0.035, "D": -0.025}, "reverse_barrier": {"H": -0.173, "D": -0.122}, "reaction_energy": {"H": 0.138, "D": 0.098}}}, "rates": {"about": "Estimates as (kT/h) exp(−barrier/kT), with any zero-point term above, and with no entropy or tunnelling. They are for atoms that already lie as at that end, so the supply of a reactant isn't in them. A barrier under 0.15 eV has none, nor has a path with no top between its ends, or an end that is held or that lies over a dip. The isotope ratio is from the harmonic partition functions of the modes above. An error of 0.1 eV is a factor of 18 at 125 °C, and of 6 at 400 °C.", "forward at 125 °C": {"log10_per_second": {"HSE06": -6.9, "HISS": -9.8, "r²SCAN": -5.8}, "spread_in_decades": 4.0, "rate_over_that_with_D_for_every_moving_H": 1.5}, "forward at 400 °C": {"log10_per_second": {"HSE06": 1.4, "HISS": -0.3, "r²SCAN": 2.1}, "spread_in_decades": 2.4, "rate_over_that_with_D_for_every_moving_H": 1.4}, "reverse at 125 °C": {"log10_per_second": {"HSE06": 8.8, "HISS": 8.0, "r²SCAN": 10.0}, "spread_in_decades": 2.0, "rate_over_that_with_D_for_every_moving_H": 4.5}, "reverse at 400 °C": {"log10_per_second": {"HSE06": 10.7, "HISS": 10.2, "r²SCAN": 11.4}, "spread_in_decades": 1.2, "rate_over_that_with_D_for_every_moving_H": 2.5}}, "electrons_in_HSE06": {"gap of ZnO, eV": 2.52, "start": {"iao_charges": {"H254": -0.62, "Zn47": 1.43, "Zn52": 1.44, "Zn53": 1.43, "Zn61": 1.5, "O194": -1.05}, "localised orbitals over the valence edge of ZnO": [{"eV": 5.1, "spin": "both", "filling": 0.0, "largest_shares": {"Zn52": 0.07, "Zn53": 0.06, "H254": 0.05, "O99": 0.03}}]}, "top": {"iao_charges": {"H254": -0.12, "Zn47": 1.39, "Zn52": 1.19, "Zn53": 1.19, "Zn61": 1.5, "O194": -0.96}, "localised orbitals over the valence edge of ZnO": [{"eV": 0.63, "spin": "both", "filling": 1.0, "largest_shares": {"H254": 0.19, "O194": 0.14, "Zn53": 0.13, "Zn52": 0.12}}]}, "end": {"iao_charges": {"H254": 0.27, "Zn47": 1.26, "Zn52": 0.99, "Zn53": 1.08, "Zn61": 1.49, "O194": -0.84}, "localised orbitals over the valence edge of ZnO": [{"eV": 0.64, "spin": "both", "filling": 1.0, "largest_shares": {"Zn52": 0.17, "Zn53": 0.16, "Zn47": 0.09, "H254": 0.07}}]}}, "ends_in_HSE06": {"start": [{"atom": "H254", "bonds_angstrom": {"Zn53": 1.827, "Zn52": 1.877}, "bond_angles_degrees": [114.6]}, {"atom": "Zn47", "bonds_angstrom": {"O83": 1.931, "O66": 1.948, "O87": 1.959}, "bond_angles_degrees": [107.3, 108.7, 110.1]}, {"atom": "Zn52", "bonds_angstrom": {"H254": 1.877, "O96": 1.95, "O105": 1.987, "O203": 2.063}, "bond_angles_degrees": [101.5, 102.1, 107.6, 108.2, 113.2, 123.1]}, {"atom": "Zn53", "bonds_angstrom": {"H254": 1.827, "O81": 1.963, "O99": 1.978, "O196": 2.013}, "bond_angles_degrees": [99.3, 102.7, 108.3, 110.9, 113.9, 119.9]}, {"atom": "Zn61", "bonds_angstrom": {"O250": 1.85, "O194": 1.955, "O252": 2.04, "O206": 2.089}, "bond_angles_degrees": [97.3, 101.4, 107.9, 112.5, 116.2, 118.4]}, {"atom": "O194", "bonds_angstrom": {"Al133": 1.775, "Al152": 1.84, "Zn61": 1.955}, "bond_angles_degrees": [110.6, 119.1, 126.8]}], "end": [{"atom": "H254", "bonds_angstrom": {"O194": 0.984}}, {"atom": "Zn47", "bonds_angstrom": {"O83": 1.96, "O87": 1.978, "O66": 1.979, "Zn52": 2.778}, "bond_angles_degrees": [91.3, 101.0, 104.8, 104.9, 107.2, 143.5]}, {"atom": "Zn52", "bonds_angstrom": {"O96": 1.943, "O105": 2.022, "Zn53": 2.601, "Zn47": 2.778}, "bond_angles_degrees": [67.7, 80.7, 84.5, 107.5, 139.3, 141.2]}, {"atom": "Zn53", "bonds_angstrom": {"O81": 1.982, "O99": 1.993, "O196": 2.238, "Zn52": 2.601}, "bond_angles_degrees": [94.4, 98.4, 101.4, 102.2, 107.9, 148.7]}, {"atom": "Zn61", "bonds_angstrom": {"O250": 1.822, "O252": 1.97, "O206": 2.001, "O194": 2.194}, "bond_angles_degrees": [93.7, 105.7, 108.6, 110.4, 115.2, 119.9]}, {"atom": "O194", "bonds_angstrom": {"H254": 0.984, "Al133": 1.887, "Al152": 1.958, "Zn61": 2.194}, "bond_angles_degrees": [84.8, 104.7, 104.7, 109.5, 120.8, 124.4]}]}, "near_atoms_in_HSE06_angstrom": {"start": {"H254": [-0.32, 0.31, -1.59], "O194": [-0.13, 0.0, 1.4], "Zn53": [1.35, 0.94, -1.23], "Zn52": [-0.56, -1.52, -1.25], "Zn61": [-1.72, 1.0, 0.83], "O196": [2.32, 0.35, 0.43], "Al133": [-0.29, -1.71, 1.81], "Al152": [1.41, 0.7, 2.13], "O203": [-1.4, -2.25, 0.49], "Zn58": [2.28, -1.64, 0.31], "O250": [-2.92, 0.18, -0.31], "O105": [1.32, -2.18, -1.32], "O252": [-1.42, 2.97, 0.37], "O188": [1.09, -2.75, 1.48], "O120": [1.14, 2.69, 1.66], "O222": [1.78, -0.89, 3.05], "O81": [2.25, 0.44, -2.9], "Zn47": [-1.52, 1.03, -2.98], "O96": [-1.47, -2.12, -2.86], "O246": [0.35, 1.13, 3.75], "O206": [-2.75, 0.92, 2.65], "Al134": [-0.4, 3.62, 1.7], "O214": [-0.65, -1.9, 3.56], "Al151": [-1.41, 1.48, 3.67], "O66": [-0.56, 0.46, -4.57], "Zn59": [-3.34, 3.61, 0.36], "Al150": [-4.47, 1.26, 2.45]}, "top, those over 0.1 Å from the start": {"H254": [0.0, 0.0, 0.0], "Zn53": [1.19, 0.83, -1.25], "Zn52": [-0.43, -1.34, -1.31], "Zn61": [-1.83, 1.07, 0.86], "O105": [1.39, -2.27, -1.34], "Zn47": [-1.63, 1.09, -3.13]}, "end, those over 0.1 Å from the start": {"H254": [-0.02, -0.04, 0.41], "Zn53": [1.14, 0.9, -1.38], "Zn52": [-0.37, -1.21, -1.58], "Zn61": [-1.96, 1.15, 0.87], "Al133": [-0.34, -1.85, 1.86], "O203": [-1.47, -2.31, 0.62], "O250": [-3.0, 0.17, -0.26], "Zn47": [-1.44, 0.98, -2.91]}}, "run_times": ["r²SCAN relaxation in our DFT code (253 atoms): 73 s on 16 vCPUs (AMD EPYC).", "r²SCAN single point with a search for lower states in our DFT code, 4 runs (253 atoms): 106 to 228 s each on 16 vCPUs (AMD EPYC, Intel Xeon).", "sketches of the reaction's routes from a model of springs: 4 s on 2 vCPUs (AMD EPYC).", "searches for saddles and their ends with a learned potential, and not DFT (253 atoms): 55 s on one shared H100.", "r²SCAN single point in our DFT code, 4 runs (253 atoms): 31 to 96 s each on 16 vCPUs (AMD EPYC 9755, AMD EPYC 9R45, Intel Xeon 6975P-C).", "r²SCAN relaxation of a reaction's end in our DFT code, 10 runs (253 atoms): 63 to 451 s each on 16 vCPUs (AMD EPYC, AMD EPYC 9755, Intel Xeon).", "r²SCAN elastic band in our DFT code, 2 runs (253 atoms): 492 to 773 s each on 16 vCPUs (AMD EPYC 9R45, Intel Xeon 6975P-C).", "HSE06 relaxation in our DFT code (253 atoms): 286 s on 16 vCPUs (AMD EPYC).", "HSE06 single point with a search for lower states in our DFT code (253 atoms): 45 s on one H200.", "HSE06 relaxation of a reaction's end in our DFT code, 2 runs (253 atoms): 283 to 434 s each on 16 vCPUs (AMD EPYC, Intel Xeon 6975P-C).", "HSE06 elastic band in our DFT code (253 atoms): 2,585 s on 32 vCPUs (Intel Xeon).", "HSE06 single point with a search for lower states in our DFT code, 3 runs (253 atoms): 34 to 35 s each on one H100.", "HISS single point with a search for lower states in our DFT code, 3 runs (253 atoms): 48 to 49 s each on one H100.", "HISS single point with a search for lower states in our DFT code (253 atoms): 56 s on one H200.", "r²SCAN displacements of hydrogen in our DFT code, 3 runs (253 atoms): 123 to 279 s each on 16 vCPUs (AMD EPYC, Intel Xeon)."]}